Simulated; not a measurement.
{"formula": "Sr5V3O12F", "space_group": "P6_3/m", "property": "point defect", "of": {"defect": "O vacancy", "site": ["O", "6h", 0.5297, 0.1268, 0.25]}, "method": {"name": "HSE06 supercell at one k-point, with the atoms held where r²SCAN left them after a search in PBEsol, and corrected for its size", "program": "VASP 6.6.1, with our DFT code for the band gap and the permittivities, and pydefect 0.10.1 for the correction", "known_error": "Seven anion vacancies' levels were 0.5 eV from measured ones on average."}, "notes": ["Only the nearest neighbours are listed, so longer bonds may be left out.", "In such a compound of V, HSE06's gap may be too wide as well as too narrow, and the levels' depths err with it.", "The remaining notes are on the crystal's structure and ground state.", "In our tests on thirteen oxides of pentavalent V, the gap in r²SCAN was from 13% narrower than the measured one to 30% wider, and more often wider."], "caution": "Some of these results are doubtful; see the notes after them.", "structure": {"cell": {"a": 10.008, "c": 7.43}, "sites": [["Sr", "4f", "1/3", "2/3", 0.0011], ["Sr", "6h", 0.0097, 0.2494, 0.25], ["V", "6h", 0.3991, 0.3678, 0.25], ["O", "6h", 0.1656, 0.6825, 0.25], ["O", "6h", 0.5297, 0.1268, 0.25], ["O", "12i", 0.0918, 0.3411, 0.5675], ["F", "2a", 0, 0, 0.25]], "relaxed_in": "r²SCAN", "starting_structure": "a calculated one from the Materials Project"}, "values": {"host_band_gap_eV": 5.66, "stable_charges": [2, 1, 0], "further_charges_may_be_stable": true, "transition_levels": [{"charges": "+2/+1", "above_valence_band_eV": 3.48, "below_conduction_band_eV": 2.18}, {"charges": "+1/0", "above_valence_band_eV": 4.03, "below_conduction_band_eV": 1.63}]}, "ground_state": {"method": "r²SCAN", "program": "our DFT code", "energy_above_hull_meV_per_atom": 0, "magnetic_order": "none"}, "notes_on_the_results": {"notes": ["Charges from +2 to 0 were calculated, in a supercell of 84 atoms whose images lie 10.0 Å apart. There, at one mean-value k-point, away from Γ, VASP relaxed eight defect structures with PBEsol, and then, with r²SCAN, the best at each charge that the defect held. A relaxation stops, often at its first step in the second functional, once it is predicted to gain under 4 meV more in the first or 8 meV in the second, and that gain is counted. One that runs out of steps may have up to 50 meV left. The size correction (after Kumagai and Oba) uses a static permittivity of 8.3 to 10.6 by axis. Of three sites it is on the one that is lowest at a charge of +2, by 0.88 and 2.80 eV in PBEsol. Its other charges were started only there, and on another site its levels may differ.", "VASP then ran HSE06 on three of the defect's structures and on the perfect cell, with the atoms held. Those are the states that were stable in r²SCAN or might become so, and the hybrid hasn't tested any other charge. The valence-band top is the perfect cell's highest level, moved by r²SCAN's step from its k-point to the true top, and the gap of 5.7 eV is HSE06's by our DFT code.", "As the Fermi level rises through the gap, the defect's charge goes from +2 to +1, then 0. (+2/+1) lies 3.48 eV above the valence-band top and 2.18 eV below the conduction-band bottom. (+1/0) lies 4.03 eV above the valence-band top and 1.63 eV below the conduction-band bottom. No negative state was found to be stable in the gap.", "Counting from the valence-band top, the study from r²SCAN's energies, in the same gap, has (+2/+1) at 3.59 eV; (+1/0) at 4.02 eV.", "At a charge of +2, one O atom nearby moves 2.6 Å, to lie between two empty sites, and then has 1 V at 1.68 Å, while one other O atom moves 2.6 Å towards the site. At a charge of +1, with one unpaired electron and 82% of the atoms' spin on one V, one O atom nearby moves 2.6 Å, to lie between two empty sites, and then has 1 V at 1.73 Å and 1 Sr at 2.45 Å, while one other O atom moves 2.5 Å towards the site. At a charge of 0, its nearest V (at first 1.72 Å away) moves about 0.1 Å outwards.", "At a charge of +1, HSE06 leaves a force of 1.9 eV/Å, net of any in the perfect cell, on an atom, so that state might gain up to some tenths of an eV by relaxing.", "No run was made at a negative charge, since the search stops where PBEsol shows no level of the defect's own for more electrons, so such a state isn't ruled out."]}, "run_times": {"this_property": ["Our DFT code, r²SCAN single point (42 atoms, 3×3×3 k-mesh): 19 s on 4 vCPUs (AMD EPYC).", "Our DFT code, HSE06 single point with band energies (42 atoms, 12 k-points, bands at 6 k-points): 4.7 min on 16 vCPUs (AMD EPYC).", "Our DFT code, r²SCAN single point with band energies (42 atoms, 36 k-points, bands at 4 k-points): 13 s on 16 vCPUs (AMD EPYC).", "Our DFT code, r²SCAN DFPT Γ-point phonons, permittivity and Born charges with their ground state (42 atoms, 3×3×3 k-mesh, further k-points of its own for the field's response): 3.0 min on 16 vCPUs (AMD EPYC).", "pydefect, finite-size charge corrections, 10 runs: 2 to 3 s each on 4 vCPUs (AMD EPYC), summing to 23 s.", "Its runs, timed or not, include those on the perfect crystal, and the semilocal search for the defect's structures."]}}